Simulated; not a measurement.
{"formula": "SnSe5", "space_group": "C2/m", "property": "band gap", "method": {"name": "HSE06, without phonons or spin–orbit coupling, but for the values that name the coupling", "program": "dft"}, "notes": ["HSE06's band edges were sought on its k-mesh, at points where the ground state's bands lie at or near their edges, and where its own levels pointed to a narrower gap. So a place that symmetry doesn't fix is usually taken from those bands, and is only rough.", "The change that spin–orbit coupling makes to the gap is from HSE06 made self-consistent with it.", "Coordinates of k are in the reciprocal axes of the conventional cell."], "values": {"band_gap_eV": 0.78, "gap_type": "indirect", "valence_top_at": "near k = (0, 0.17, 0.5)", "conduction_bottom_at": "near k = (0, 0.51, 0.5)", "least_direct_gap_eV": 1.3, "least_direct_gap_at": "zone-boundary point k = (1, 0, −0.5)", "band_gap_with_spin_orbit_eV": 0.77, "least_direct_gap_with_spin_orbit_eV": 1.3}, "structure": {"cell": {"a": 12.601, "b": 3.793, "c": 6.462, "beta": 100.25}, "sites": [["Sn", "2a", 0, 0, 0], ["Se", "2d", 0, 0.5, 0.5], ["Se", "4i", 0.127, 0, 0.3845], ["Se", "4i", 0.372, 0, 0.1244]], "relaxed_in": "r²SCAN+rVV10", "starting_structure": "a calculated one from the Open Quantum Materials Database"}, "ground_state": {"method": "r²SCAN+rVV10", "program": "dft", "energy_above_hull_meV_per_atom": 102, "band_gap_eV": 0.49, "band_gap_with_spin_orbit_eV": 0.48, "magnetic_order": "none"}, "notes_on_the_results": {"notes": ["The remaining notes are on the crystal's structure and ground state.", "The crystal's relaxation began in space group P-1 with 6 atoms in the primitive cell, and ended within 0.03 Å of the higher symmetry of space group C2/m."], "on_the_method": {"known_error": "In our tests on 27 semiconductors to which it gave under 1 eV, HSE06 missed the measured gap by 0.2 eV on average."}}, "run_times": {"this_property": ["HSE06 single point with band energies, 2 runs (6 atoms): 12 s (32 k-points, bands at 2 k-points) and 28 s (96 k-points, bands at 11 k-points) on 16 vCPUs (AMD EPYC).", "HSE06+SOC single point with band energies (6 atoms, 32 k-points, bands at 2 k-points): 63 s on 16 vCPUs (AMD EPYC).", "Together these used 27 vCPU-minutes."]}}